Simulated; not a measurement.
{"formula": "BaCu2Sb2", "space_group": "I4/mmm", "property": "vacancy", "of": {"defect": "Sb vacancy", "site": ["Sb", "4d", 0, 0.5, 0.25], "charge": 0}, "method": {"name": "r²SCAN supercell, relaxed in a fixed cell", "program": "dft", "known_error": "In 25 pure metals the vacancy's energy was 0.3 eV from the measured one on average and up to 1.1 eV off; no alloy or metallic compound was checked, and of magnetic compounds only two oxides, whose O vacancies were 0.3 and 0.9 eV too high."}, "notes": ["It is in a supercell of 60 atoms that repeats every 9.3 Å.", "In the compound the chemical potential of Sb is at most its element's, and wherever it is lower, the vacancy costs less by as much.", "An element's sites are numbered in the order in which the structure lists them.", "The values leave out spin–orbit coupling."], "caution": "The crystal's structure or ground state is in some doubt; see the notes after the results.", "values": {"formation_energy_with_its_atom_put_in_its_element_eV": 0.79, "the_same_with_no_atom_moved_eV": 1.19, "element_as": "rhombohedral Sb (space group R-3m)", "change_of_net_moment_muB": 0.0}, "structure": {"cell": {"a": 4.67, "c": 32.666}, "sites": [["Ba", "2a", 0, 0, 0], ["Ba", "4e", 0, 0, 0.3349], ["Cu", "4e", 0, 0, 0.2074], ["Cu", "8g", 0, 0.5, 0.0843], ["Sb", "4d", 0, 0.5, 0.25], ["Sb", "4e", 0, 0, 0.1259], ["Sb", "4e", 0, 0, 0.4549]], "relaxed_in": "r²SCAN", "starting_structure": "a calculated one from the Materials Cloud three-dimensional crystals database, as copied in the data set Massive Atomic Diversity"}, "ground_state": {"method": "r²SCAN", "program": "dft", "energy_above_hull_meV_per_atom": 9, "magnetic_order": "none"}, "notes_on_the_results": {"notes": ["Of the sites that DFT relaxed, the cheapest is Sb1.", "Relaxing moves the nearest atoms: 4 Cu by 0.15 Å outwards on average. The only distance that shortens by 0.4 Å or more, to under 3.6 Å, is Cu–Cu, from 3.30 to 2.90 Å.", "The vacancy is set against the supercell relaxed without it, which lies 0.12 eV under the undistorted crystal. A learned potential (PET-OMat) finds the crystal itself ready to distort, as DFT does, so DFT started from the undistorted crystal. Other minima weren't looked for, and one may be lower. Also relaxed: Sb3, 0.89 eV higher (its largest move is Cu's 0.48 Å and its shortest new contact is Cu–Cu at 2.70 Å); Sb2, 1.81 eV higher (its largest move is Cu's 0.66 Å and its shortest new contact is Cu–Cu at 2.61 Å). That comparison is only on the relaxation's coarser k-points.", "The remaining notes are on the crystal's structure and ground state.", "The crystal lies 9 meV per atom above another structure of this formula, one built by analogy with a form of BaNi₂As₂, in space group C2/m.", "Another structure of this formula, one from the Materials Project in space group P4/nmm, lies 6 meV per atom below the crystal."]}, "run_times": {"this_property": ["The learned potential PET-OMat, relaxations of a supercell with a vacancy (59 atoms, 3 defect positions): 95 s on 16 vCPUs (AMD EPYC).", "r²SCAN relaxation in a fixed cell, 4 runs (12 k-points): from 92 s (60 atoms, 6 steps) to 2.6 min (59 atoms, 10 steps) on 16 vCPUs (AMD EPYC), summing to 8.5 min.", "r²SCAN single point, 10 runs: from 49 s (59 atoms, 12 k-points) to 6.0 min (60 atoms, 108 k-points) on 16 vCPUs (AMD EPYC), summing to 26 min.", "r²SCAN single point (15 atoms, 48 k-points): 18 s on 4 vCPUs (AMD EPYC).", "Together these used 9.6 vCPU-hours.", "Its runs, timed or not, include those on the perfect crystal, but not any shared ones behind its element's energy."]}}